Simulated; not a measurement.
{"formula": "YVSb3", "space_group": "Pbcm", "property": "relaxed structure and formation energy", "method": {"name": "r²SCAN", "program": "dft", "known_error": "On magnetic metals in our tests, it missed measured formation enthalpies by 0.08 eV per atom and volumes by 2% on average. Its competing phases and elements may have used any of our builds. Put on one zero, their energies agreed within 0.13 meV per atom in nine of ten, but about one magnetic run in fifty ended in another state."}, "notes": ["A learned potential took the relaxation's first steps, and DFT finished it. No distortion of lower symmetry was looked for, except any that an order of spins or orbitals brings, so the crystal may be unstable against one.", "The values with spin–orbit coupling rest on a further run, with no atom moved and the spins started along c. All the others leave it out.", "The hull is built from a list of measured and predicted phases of these elements, in the same method. Most of those were relaxed by a learned potential and then loosely by DFT, which in a few left the potential's cell as it was.", "In our tests the cohesive energies of 22 transition metals missed by 0.4 eV per atom on average, and a compound carries its elements' errors in proportion.", "The states at the Fermi level are averaged over about 0.1 eV.", "A label such as Sb1 counts that element's sites, in the structure's order.", "Our list of phases has no other structure of this formula, so none was compared.", "r²SCAN can give a metal moments that are too large, or that the real one lacks, and can choose the wrong order."], "values": {"formation_energy_eV_per_atom": -0.639, "energy_above_hull_meV_per_atom": 36, "cohesive_energy_eV_per_atom": 3.92, "band_gap_eV": 0.0, "states_at_fermi_level_per_eV_per_atom": 0.35, "unenhanced_sommerfeld_coefficient_mJ_per_K2_per_mol_of_atoms": 0.82, "density_g_per_cm3": 6.9, "volume_Å3_per_atom": 24.31, "magnetic_order": "antiferromagnetic", "kind_of_order_is_decided_in_this_method": true, "net_moment_μB_per_formula_unit": 0.0, "formation_energy_with_spin_orbit_eV_per_atom": -0.638, "band_gap_with_spin_orbit_eV": 0.0, "states_at_fermi_level_with_spin_orbit_per_eV_per_atom": 0.36, "dimensions_of_bonding": 3, "is_polar": false, "nearest_neighbours_Å": {"V–Sb": 2.75, "Sb–Sb": 3.01, "Y–Sb": 3.18}, "neighbours": {"Y": "9 Sb at 3.18 to 3.47 Å and 2 V at 3.48 Å", "V": "6 Sb (2 at 2.75, 2 at 2.76 and 2 at 2.78 Å), 2 V at 3.01 Å and 2 Y at 3.48 Å", "Sb1": "4 Sb (2 at 3.01 and 2 at 3.14 Å) and 4 Y (2 at 3.24 and 2 at 3.26 Å)", "Sb2": "2 V at 2.76 Å (66° apart), 1 Sb at 3.14 Å and 4 Y (1 at 3.18, 2 at 3.21 and 1 at 3.47 Å)", "Sb3": "4 V (2 at 2.75 and 2 at 2.78 Å), 1 Sb at 3.14 Å and 1 Y at 3.24 Å"}, "lowest_mixture_of_other_formulas": [{"formula": "V3Sb4", "space_group": "C2/m", "share_of_atoms": 0.467, "formation_energy_eV_per_atom": -0.247, "structure_is_from": "Alexandria"}, {"formula": "YSb", "space_group": "Fm-3m", "share_of_atoms": 0.4, "formation_energy_eV_per_atom": -1.399, "structure_is_from": "the Materials Project"}, {"formula": "Sb", "share_of_atoms": 0.133}], "energy_above_that_mixture_meV_per_atom": 36}, "structure": {"cell": {"a": 12.857, "b": 6.279, "c": 6.024}, "sites": [["Y", "4d", 0.188, 0.0077, 0.25], ["V", "4c", 0.6027, 0.25, 0], ["Sb", "4c", 0.9967, 0.25, 0], ["Sb", "4d", 0.2734, 0.4835, 0.25], ["Sb", "4d", 0.4351, 0.1082, 0.25]], "relaxed_in": "r²SCAN", "before_relaxation": {"source": "a calculated one from the Alexandria database", "space_group": "Pbcm", "cell": {"a": 12.796, "b": 6.318, "c": 5.952}, "sites": [["Y", "4d", 0.1884, 0.0029, 0.25], ["V", "4c", 0.5999, 0.25, 0], ["Sb", "4c", 0.9984, 0.25, 0], ["Sb", "4d", 0.2741, 0.4935, 0.25], ["Sb", "4d", 0.4338, 0.1043, 0.25]]}}, "notes_on_the_results": {"notes": ["The formation energy is relative to hcp Y (ferromagnetic in r²SCAN, unlike the real metal; the moments lower that metal by about 40 meV per Y atom), bcc V and rhombohedral Sb.", "The relaxed crystal is itself among the listed phases, one built by analogy with a form of DyVSb₃."]}, "run_times": {"relaxation_and_ground_state": ["The learned potential PET-OMat, first guess at the structure, which DFT may not use (20 atoms): 7 s on 4 vCPUs (AMD EPYC).", "r²SCAN single point (20 atoms, 24 k-points, spin-polarised): 49 s on 4 vCPUs (Intel Xeon).", "r²SCAN single point, 23 runs: from 7 s (20 atoms, 100 k-points, light settings) to 78 s (40 atoms, 75 k-points, spin-polarised, light settings) on 16 vCPUs, summing to 14 min.", "r²SCAN relaxation, 4 runs (20 atoms, spin-polarised): from 43 s (100 k-points, 7 steps) to 87 s (180 k-points, 6 steps) on 16 vCPUs (AMD EPYC), summing to 4.3 min.", "r²SCAN single point with band energies (20 atoms, 180 k-points, bands at 165 k-points, spin-polarised): 1.9 min on 16 vCPUs (AMD EPYC).", "r²SCAN single point with density of states (20 atoms, 75 k-points, 600-point k-mesh for the density of states, spin-polarised): 46 s on 16 vCPUs (AMD EPYC).", "r²SCAN+SOC single point with density of states (20 atoms, 75 k-points, 600-point k-mesh for the density of states): 3.2 min on 16 vCPUs (AMD EPYC).", "Together these used 6.4 vCPU-hours."]}}